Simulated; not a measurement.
{"material": "amorphous LuPO₄ on 4H-SiC", "family": "amorphous insulators on GaN and silicon carbide", "design": {"channel": "4H-SiC", "host": "Lu", "guest": "P", "share": 0.5, "nitrogen": 0}, "what": "one periodic stack of amorphous LuPO₄ and 4H-SiC(0001), with two interfaces", "formula": "Lu16C120H24O76P16Si120", "method": "Quenched from the melt with the learned potential PET-MAD, and partly relaxed in r²SCAN with the channel's inner planes held. The barriers use this stack's line-up, HSE06 edges for the channel, and dielectric-dependent PBE0 edges for the vibrating glass. The channel is two mirrored halves, whose backs are capped with hydrogen and face each other across a gap.", "check_against_measurements": {"summary": "Barriers for holes were compared with 18 photoemission values from three groups, mostly of simple oxides on GaN. A change of insulator within one group's values was 0.63 eV off, against 1.03 eV for predicting no change, but among the metal oxides alone it was hardly better than predicting no change. Barriers for electrons failed the same check (1.6 eV off, no better than no change), and oxynitrides, the interface's own dipole and the other properties are unchecked.", "properties": {"barrier for holes": {"bar": "missed, with an error in a change of 0.63 eV, where 0.5 was allowed and predicting no change gives 1.03", "least_change_taken_as_resolved": "0.65 eV"}}, "failed": {"barrier for electrons": "an error in a change of 1.63 eV, against a bar of 0.50 and 1.60 for predicting no change"}}, "known_limit": "Against 12 measured cases on GaN and SiC, ten of this method's conduction edges were within about 0.8 eV, as often high as low. MgO's was about 3 eV too low, and that of an oxide of Al and Ti 1.5 eV too high. So a change in the barrier for electrons between insulators was no better than predicting none.", "caveats": ["By our own rule, a cell is partly crystallised if its cations' strongest Bragg peak is over half a perfect crystal's. Glassy ones have 0.15 to 0.4 of it, and some lie between.", "The hybrid's gaps of these glasses can miss those of real films by about 2 eV either way. Silica's is 9.9 eV against a measured 8.9 (Afanas'ev and Stesmans, 2000), and MgO's barriers on GaN are 2.3 eV for holes and 0.1 for electrons, against a measured 1.2 and 2.8 (Supardan and colleagues, 2019)."], "quench_ps": 13.8, "partly_crystallised": false, "strongest_bragg_peak_of_the_cations": 0.3, "barriers_ev": {"electrons": 1.322, "holes": 3.649}, "r2scan_gap_at_one_k_point_ev": 3.1, "largest_force_left_ev_angstrom": 0.042, "structure_from_learned_potential": {"lattice_angstrom": [[9.228, 5.328, 0.0], [-9.228, 5.328, 0.0], [0.0, 0.0, 45.255]], "sites_fractional": [["Si", 0.003, 0.5055, 0.6052], ["Si", 0.1649, 0.8487, 0.606], ["Si", 0.9846, 0.9945, 0.6067], ["Si", 0.1645, 0.3355, 0.6057], ["Si", 0.3337, 0.6721, 0.605], ["Si", 0.3397, 0.176, 0.6073], ["Si", 0.5014, 0.5023, 0.6046], ["Si", 0.6588, 0.8348, 0.6055], ["Si", 0.5003, 0.0077, 0.6055], ["Si", 0.6678, 0.3363, 0.606], ["Si", 0.831, 0.6653, 0.6057], ["Si", 0.8304, 0.1714, 0.6056], ["C", 0.1688, 0.6775, 0.593], ["C", 0.3334, 0.0073, 0.5919], ["C", 0.1627, 0.1646, 0.594], ["C", 0.3319, 0.5032, 0.5918], ["C", 0.4975, 0.8374, 0.5916], ["C", 0.5022, 0.3371, 0.591], ["C", 0.6671, 0.6721, 0.592], ["C", 0.8253, 0.0012, 0.5916], ["C", 0.6662, 0.1712, 0.5911], ["C", 0.8335, 0.502, 0.5915], ["C", 0.9943, 0.8343, 0.5918], ["C", 0.0001, 0.3367, 0.5914], ["Si", 0.1673, 0.6691, 0.5503], ["Si", 0.3333, 0.0016, 0.5502], ["Si", 0.1659, 0.1658, 0.551], ["Si", 0.3327, 0.5003, 0.55], ["Si", 0.4999, 0.8341, 0.5498], ["Si", 0.5003, 0.3334, 0.5499], ["Si", 0.6671, 0.668, 0.55], ["Si", 0.8316, 0.9999, 0.55], ["Si", 0.6667, 0.1678, 0.5499], ["Si", 0.8329, 0.4999, 0.55], ["Si", 0.999, 0.8335, 0.5501], ["Si", 0.9999, 0.3336, 0.55], ["C", 0.1667, 0.5, 0.5361], ["C", 0.3333, 0.8333, 0.5361], ["C", 0.1667, 1.0, 0.5361], ["C", 0.3333, 0.3333, 0.5361], ["C", 0.5, 0.6667, 0.5361], ["C", 0.5, 0.1667, 0.5361], ["C", 0.6667, 0.5, 0.5361], ["C", 0.8333, 0.8333, 0.5361], ["C", 0.6667, 1.0, 0.5361], ["C", 0.8333, 0.3333, 0.5361], ["C", 0.0, 0.6667, 0.5361], ["C", 0.0, 0.1667, 0.5361], ["Si", 0.1667, 0.5, 0.4943], ["Si", 0.3333, 0.8333, 0.4943], ["Si", 0.1667, 1.0, 0.4943], ["Si", 0.3333, 0.3333, 0.4943], ["Si", 0.5, 0.6667, 0.4943], ["Si", 0.5, 0.1667, 0.4943], ["Si", 0.6667, 0.5, 0.4943], ["Si", 0.8333, 0.8333, 0.4943], ["Si", 0.6667, 1.0, 0.4943], ["Si", 0.8333, 0.3333, 0.4943], ["Si", 0.0, 0.6667, 0.4943], ["Si", 0.0, 0.1667, 0.4943], ["C", 0.1667, 0.6667, 0.4803], ["C", 0.3333, 0.0, 0.4803], ["C", 0.1667, 0.1667, 0.4803], ["C", 0.3333, 0.5, 0.4803], ["C", 0.5, 0.8333, 0.4803], ["C", 0.5, 0.3333, 0.4803], ["C", 0.6667, 0.6667, 0.4803], ["C", 0.8333, 0.0, 0.4803], ["C", 0.6667, 0.1667, 0.4803], ["C", 0.8333, 0.5, 0.4803], ["C", 0.0, 0.8333, 0.4803], ["C", 0.0, 0.3333, 0.4803], ["Si", 0.1667, 0.6667, 0.4386], ["Si", 0.3333, 0.0, 0.4386], ["Si", 0.1667, 0.1667, 0.4386], ["Si", 0.3333, 0.5, 0.4386], ["Si", 0.5, 0.8333, 0.4386], ["Si", 0.5, 0.3333, 0.4386], ["Si", 0.6667, 0.6667, 0.4386], ["Si", 0.8333, 0.0, 0.4386], ["Si", 0.6667, 0.1667, 0.4386], ["Si", 0.8333, 0.5, 0.4386], ["Si", 0.0, 0.8333, 0.4386], ["Si", 0.0, 0.3333, 0.4386], ["C", 1.0, 0.5, 0.4248], ["C", 0.1667, 0.8333, 0.4248], ["C", 0.0, 0.0, 0.4248], ["C", 0.1667, 0.3333, 0.4248], ["C", 0.3333, 0.6667, 0.4248], ["C", 0.3333, 0.1667, 0.4248], ["C", 0.5, 0.5, 0.4248], ["C", 0.6667, 0.8333, 0.4248], ["C", 0.5, 1.0, 0.4248], ["C", 0.6667, 0.3333, 0.4248], ["C", 0.8333, 0.6667, 0.4248], ["C", 0.8333, 0.1667, 0.4248], ["Si", 1.0, 0.5, 0.383], ["Si", 0.1667, 0.8333, 0.383], ["Si", 0.0, 0.0, 0.383], ["Si", 0.1667, 0.3333, 0.383], ["Si", 0.3333, 0.6667, 0.383], ["Si", 0.3333, 0.1667, 0.383], ["Si", 0.5, 0.5, 0.383], ["Si", 0.6667, 0.8333, 0.383], ["Si", 0.5, 1.0, 0.383], ["Si", 0.6667, 0.3333, 0.383], ["Si", 0.8333, 0.6667, 0.383], ["Si", 0.8333, 0.1667, 0.383], ["C", 0.1667, 0.6667, 0.3691], ["C", 0.3333, 0.0, 0.3691], ["C", 0.1667, 0.1667, 0.3691], ["C", 0.3333, 0.5, 0.3691], ["C", 0.5, 0.8333, 0.3691], ["C", 0.5, 0.3333, 0.3691], ["C", 0.6667, 0.6667, 0.3691], ["C", 0.8333, 0.0, 0.3691], ["C", 0.6667, 0.1667, 0.3691], ["C", 0.8333, 0.5, 0.3691], ["C", 0.0, 0.8333, 0.3691], ["C", 0.0, 0.3333, 0.3691], ["H", 0.1667, 0.6667, 0.3454], ["H", 0.3333, 0.0, 0.3454], ["H", 0.1667, 0.1667, 0.3454], ["H", 0.3333, 0.5, 0.3454], ["H", 0.5, 0.8333, 0.3454], ["H", 0.5, 0.3333, 0.3454], ["H", 0.6667, 0.6667, 0.3454], ["H", 0.8333, 0.0, 0.3454], ["H", 0.6667, 0.1667, 0.3454], ["H", 0.8333, 0.5, 0.3454], ["H", 0.0, 0.8333, 0.3454], ["H", 0.0, 0.3333, 0.3454], ["Si", 0.0007, 0.5015, 0.999], ["Si", 0.1679, 0.8351, 0.9998], ["Si", 0.9967, 0.9969, 0.9985], ["Si", 0.1686, 0.3325, 0.0015], ["Si", 0.3353, 0.6675, 0.9989], ["Si", 0.3338, 0.1692, 0.0023], ["Si", 0.4966, 0.4967, 0.0016], ["Si", 0.6647, 0.8274, 0.9989], ["Si", 0.5084, 0.0065, 0.9991], ["Si", 0.6679, 0.337, 0.0006], ["Si", 0.8321, 0.6638, 0.9993], ["Si", 0.8297, 0.1624, 0.9998], ["C", 0.1682, 0.6683, 0.0131], ["C", 0.3376, 0.0021, 0.0126], ["C", 0.1637, 0.1633, 0.0144], ["C", 0.3325, 0.5002, 0.0148], ["C", 0.5021, 0.8364, 0.0129], ["C", 0.5, 0.3334, 0.0153], ["C", 0.6649, 0.6627, 0.0137], ["C", 0.8311, 0.9971, 0.0133], ["C", 0.669, 0.1696, 0.0142], ["C", 0.8352, 0.5014, 0.0144], ["C", 0.9995, 0.8324, 0.0132], ["C", 0.9994, 0.3312, 0.0123], ["Si", 0.1667, 0.667, 0.0551], ["Si", 0.3345, 0.0001, 0.0554], ["Si", 0.1655, 0.1657, 0.0559], ["Si", 0.3333, 0.5003, 0.056], ["Si", 0.5006, 0.8343, 0.055], ["Si", 0.5003, 0.3337, 0.0564], ["Si", 0.6664, 0.6659, 0.0555], ["Si", 0.8328, 0.9994, 0.0552], ["Si", 0.6671, 0.1668, 0.0558], ["Si", 0.8339, 0.5007, 0.0556], ["Si", 0.9997, 0.8328, 0.0552], ["Si", 0.9996, 0.3328, 0.0552], ["C", 0.1667, 0.5, 0.0694], ["C", 0.3333, 0.8333, 0.0694], ["C", 0.1667, 1.0, 0.0694], ["C", 0.3333, 0.3333, 0.0694], ["C", 0.5, 0.6667, 0.0694], ["C", 0.5, 0.1667, 0.0694], ["C", 0.6667, 0.5, 0.0694], ["C", 0.8333, 0.8333, 0.0694], ["C", 0.6667, 1.0, 0.0694], ["C", 0.8333, 0.3333, 0.0694], ["C", 0.0, 0.6667, 0.0694], ["C", 0.0, 0.1667, 0.0694], ["Si", 0.1667, 0.5, 0.1113], ["Si", 0.3333, 0.8333, 0.1113], ["Si", 0.1667, 1.0, 0.1113], ["Si", 0.3333, 0.3333, 0.1113], ["Si", 0.5, 0.6667, 0.1113], ["Si", 0.5, 0.1667, 0.1113], ["Si", 0.6667, 0.5, 0.1113], ["Si", 0.8333, 0.8333, 0.1113], ["Si", 0.6667, 1.0, 0.1113], ["Si", 0.8333, 0.3333, 0.1113], ["Si", 0.0, 0.6667, 0.1113], ["Si", 0.0, 0.1667, 0.1113], ["C", 0.1667, 0.6667, 0.1252], ["C", 0.3333, 0.0, 0.1252], ["C", 0.1667, 0.1667, 0.1252], ["C", 0.3333, 0.5, 0.1252], ["C", 0.5, 0.8333, 0.1252], ["C", 0.5, 0.3333, 0.1252], ["C", 0.6667, 0.6667, 0.1252], ["C", 0.8333, 0.0, 0.1252], ["C", 0.6667, 0.1667, 0.1252], ["C", 0.8333, 0.5, 0.1252], ["C", 0.0, 0.8333, 0.1252], ["C", 0.0, 0.3333, 0.1252], ["Si", 0.1667, 0.6667, 0.1669], ["Si", 0.3333, 0.0, 0.1669], ["Si", 0.1667, 0.1667, 0.1669], ["Si", 0.3333, 0.5, 0.1669], ["Si", 0.5, 0.8333, 0.1669], ["Si", 0.5, 0.3333, 0.1669], ["Si", 0.6667, 0.6667, 0.1669], ["Si", 0.8333, 0.0, 0.1669], ["Si", 0.6667, 0.1667, 0.1669], ["Si", 0.8333, 0.5, 0.1669], ["Si", 0.0, 0.8333, 0.1669], ["Si", 0.0, 0.3333, 0.1669], ["C", 1.0, 0.5, 0.1807], ["C", 0.1667, 0.8333, 0.1807], ["C", 0.0, 0.0, 0.1807], ["C", 0.1667, 0.3333, 0.1807], ["C", 0.3333, 0.6667, 0.1807], ["C", 0.3333, 0.1667, 0.1807], ["C", 0.5, 0.5, 0.1807], ["C", 0.6667, 0.8333, 0.1807], ["C", 0.5, 1.0, 0.1807], ["C", 0.6667, 0.3333, 0.1807], ["C", 0.8333, 0.6667, 0.1807], ["C", 0.8333, 0.1667, 0.1807], ["Si", 1.0, 0.5, 0.2225], ["Si", 0.1667, 0.8333, 0.2225], ["Si", 0.0, 0.0, 0.2225], ["Si", 0.1667, 0.3333, 0.2225], ["Si", 0.3333, 0.6667, 0.2225], ["Si", 0.3333, 0.1667, 0.2225], ["Si", 0.5, 0.5, 0.2225], ["Si", 0.6667, 0.8333, 0.2225], ["Si", 0.5, 1.0, 0.2225], ["Si", 0.6667, 0.3333, 0.2225], ["Si", 0.8333, 0.6667, 0.2225], ["Si", 0.8333, 0.1667, 0.2225], ["C", 0.1667, 0.6667, 0.2365], ["C", 0.3333, 0.0, 0.2365], ["C", 0.1667, 0.1667, 0.2365], ["C", 0.3333, 0.5, 0.2365], ["C", 0.5, 0.8333, 0.2365], ["C", 0.5, 0.3333, 0.2365], ["C", 0.6667, 0.6667, 0.2365], ["C", 0.8333, 0.0, 0.2365], ["C", 0.6667, 0.1667, 0.2365], ["C", 0.8333, 0.5, 0.2365], ["C", 0.0, 0.8333, 0.2365], ["C", 0.0, 0.3333, 0.2365], ["H", 0.1667, 0.6667, 0.2601], ["H", 0.3333, 0.0, 0.2601], ["H", 0.1667, 0.1667, 0.2601], ["H", 0.3333, 0.5, 0.2601], ["H", 0.5, 0.8333, 0.2601], ["H", 0.5, 0.3333, 0.2601], ["H", 0.6667, 0.6667, 0.2601], ["H", 0.8333, 0.0, 0.2601], ["H", 0.6667, 0.1667, 0.2601], ["H", 0.8333, 0.5, 0.2601], ["H", 0.0, 0.8333, 0.2601], ["H", 0.0, 0.3333, 0.2601], ["O", 0.4774, 0.6259, 0.6837], ["P", 0.5668, 0.0577, 0.7467], ["Lu", 0.832, 0.8312, 0.9353], ["O", 0.6658, 0.3443, 0.9654], ["O", 0.6136, 0.161, 0.7724], ["O", 0.5029, 0.0174, 0.6407], ["O", 0.3242, 0.7618, 0.8239], ["O", 0.1475, 0.0943, 0.6763], ["P", 0.7906, 0.9905, 0.7313], ["P", 0.6747, 0.0884, 0.9404], ["O", 0.486, 0.0857, 0.7222], ["O", 0.033, 0.7698, 0.9184], ["O", 0.6771, 0.3371, 0.6427], ["O", 0.3254, 0.9343, 0.8593], ["P", 0.9554, 0.0355, 0.8697], ["P", 0.3305, 0.3278, 0.9524], ["O", 0.9787, 0.0328, 0.8339], ["P", 0.6293, 0.4308, 0.7165], ["O", 0.1493, 0.2413, 0.8003], ["O", 0.4749, 0.8536, 0.686], ["O", 0.2785, 0.9654, 0.6886], ["Lu", 0.7308, 0.677, 0.7599], ["O", 0.951, 0.8244, 0.7503], ["O", 0.0892, 0.9839, 0.7918], ["Lu", 0.9696, 0.7083, 0.8723], ["O", 0.7661, 0.582, 0.8034], ["O", 0.5371, 0.0344, 0.9617], ["O", 0.2928, 0.8152, 0.9201], ["O", 0.9642, 0.3739, 0.6932], ["O", 0.9063, 0.8845, 0.8826], ["Lu", 0.2319, 0.8935, 0.8135], ["O", 0.0589, 0.3891, 0.8624], ["P", 0.1429, 0.9494, 0.673], ["O", 0.3287, 0.3201, 0.9199], ["O", 0.6372, 0.4426, 0.7507], ["O", 0.4734, 0.3509, 0.7049], ["O", 0.0417, 0.7779, 0.8314], ["Lu", 0.4373, 0.7276, 0.9225], ["O", 0.156, 0.8941, 0.6414], ["O", 0.2051, 0.8823, 0.7607], ["O", 0.1946, 0.3294, 0.9648], ["O", 0.6564, 0.6247, 0.8506], ["Lu", 0.9872, 0.1787, 0.669], ["Lu", 0.8313, 0.4825, 0.9374], ["O", 0.3461, 0.6647, 0.9641], ["Lu", 0.3514, 0.3795, 0.6701], ["O", 0.3505, 0.6835, 0.6424], ["Lu", 0.7949, 0.7873, 0.6731], ["P", 0.4776, 0.744, 0.6652], ["O", 0.4742, 0.8998, 0.7554], ["O", 0.7135, 0.2173, 0.9192], ["O", 0.2267, 0.5287, 0.9061], ["O", 0.8342, 0.1733, 0.6411], ["P", 0.6113, 0.5436, 0.8831], ["O", 0.5071, 0.5028, 0.6397], ["Lu", 0.5078, 0.156, 0.6726], ["Lu", 0.1183, 0.2518, 0.7538], ["O", 0.4672, 0.4669, 0.9646], ["P", 0.6244, 0.5691, 0.8172], ["O", 0.8489, 0.9972, 0.7], ["Lu", 0.8575, 0.4915, 0.6685], ["Lu", 0.6666, 0.3416, 0.8], ["O", 0.7579, 0.5641, 0.8947], ["P", 0.192, 0.8667, 0.9295], ["O", 0.8265, 0.6545, 0.6422], ["O", 0.0584, 0.4124, 0.7467], ["O", 0.3342, 0.1949, 0.9659], ["O", 0.6496, 0.9591, 0.9223], ["O", 0.9335, 0.968, 0.6418], ["O", 0.7315, 0.2994, 0.8381], ["O", 0.1855, 0.609, 0.7091], ["O", 0.0065, 0.8247, 0.6872], ["O", 0.5146, 0.4078, 0.8157], ["O", 0.3715, 0.2019, 0.6432], ["P", 0.123, 0.106, 0.8158], ["O", 0.4442, 0.7812, 0.8743], ["O", 0.6257, 0.8156, 0.6449], ["O", 0.1776, 0.3577, 0.7071], ["O", 0.6913, 0.834, 0.7392], ["O", 0.8392, 0.0749, 0.872], ["O", 0.1663, 0.0832, 0.7408], ["O", 0.7007, 0.3499, 0.7032], ["O", 0.9631, 0.4905, 0.8963], ["P", 0.1021, 0.9425, 0.7574], ["O", 0.596, 0.6685, 0.7981], ["O", 0.6642, 0.8075, 0.9635], ["O", 0.1683, 0.6674, 0.8689], ["O", 0.507, 0.3865, 0.8771], ["O", 0.1781, 0.8598, 0.9638], ["O", 0.9953, 0.5014, 0.9637], ["O", 0.102, 0.1467, 0.8812], ["O", 0.7081, 0.0784, 0.7296], ["O", 0.1671, 0.3338, 0.6422], ["O", 0.2481, 0.1141, 0.8333], ["Lu", 0.8244, 0.2655, 0.8733], ["O", 0.8261, 0.6602, 0.9628], ["P", 0.3332, 0.7936, 0.8569], ["P", 0.1136, 0.5112, 0.8847], ["P", 0.0955, 0.4462, 0.7137], ["O", 0.91, 0.0753, 0.7536], ["O", 0.5734, 0.633, 0.9032], ["O", 0.7202, 0.5935, 0.7065], ["O", 0.9839, 0.9868, 0.9628], ["Lu", 0.3117, 0.1758, 0.8848], ["Lu", 0.3174, 0.8353, 0.7195], ["O", 0.0143, 0.5152, 0.6404], ["O", 0.807, 0.1458, 0.9627], ["O", 0.2447, 0.019, 0.9177]]}, "structure_after_r2scan": {"lattice_angstrom": [[9.228, 5.328, 0.0], [-9.228, 5.328, 0.0], [0.0, 0.0, 45.255]], "sites_fractional": [["Si", 0.0033, 0.5024, 0.6056], ["Si", 0.1644, 0.844, 0.6062], ["Si", 0.9857, 0.992, 0.6068], ["Si", 0.1638, 0.3315, 0.6058], ["Si", 0.3363, 0.6686, 0.6056], ["Si", 0.3397, 0.1704, 0.6067], ["Si", 0.4984, 0.4977, 0.6051], ["Si", 0.6618, 0.8351, 0.6044], ["Si", 0.4997, 0.0022, 0.6043], ["Si", 0.6665, 0.3317, 0.6057], ["Si", 0.8298, 0.6615, 0.6059], ["Si", 0.8302, 0.1687, 0.6055], ["C", 0.1701, 0.6745, 0.5938], ["C", 0.3324, 0.0025, 0.5916], ["C", 0.1635, 0.1618, 0.594], ["C", 0.3307, 0.4997, 0.592], ["C", 0.4977, 0.8335, 0.591], ["C", 0.5017, 0.3344, 0.5911], ["C", 0.6656, 0.6683, 0.5925], ["C", 0.8277, 0.0004, 0.5913], ["C", 0.6657, 0.1675, 0.5909], ["C", 0.8333, 0.4988, 0.5918], ["C", 0.9942, 0.8309, 0.5921], ["C", 0.0002, 0.3343, 0.5916], ["Si", 0.1677, 0.6686, 0.5506], ["Si", 0.333, 0.0007, 0.55], ["Si", 0.166, 0.1651, 0.5509], ["Si", 0.3324, 0.4997, 0.5501], ["Si", 0.4996, 0.8332, 0.5495], ["Si", 0.5004, 0.3331, 0.5499], ["Si", 0.6668, 0.667, 0.5502], ["Si", 0.8322, 0.0, 0.5498], ["Si", 0.6668, 0.1672, 0.5497], ["Si", 0.833, 0.4993, 0.5501], ["Si", 0.9988, 0.8328, 0.5502], ["Si", 0.9999, 0.3333, 0.5501], ["C", 0.1667, 0.5, 0.5361], ["C", 0.3333, 0.8333, 0.5361], ["C", 0.1667, 1.0, 0.5361], ["C", 0.3333, 0.3333, 0.5361], ["C", 0.5, 0.6667, 0.5361], ["C", 0.5, 0.1667, 0.5361], ["C", 0.6667, 0.5, 0.5361], ["C", 0.8333, 0.8333, 0.5361], ["C", 0.6667, 1.0, 0.5361], ["C", 0.8333, 0.3333, 0.5361], ["C", 0.0, 0.6667, 0.5361], ["C", 0.0, 0.1667, 0.5361], ["Si", 0.1667, 0.5, 0.4943], ["Si", 0.3333, 0.8333, 0.4943], ["Si", 0.1667, 1.0, 0.4943], ["Si", 0.3333, 0.3333, 0.4943], ["Si", 0.5, 0.6667, 0.4943], ["Si", 0.5, 0.1667, 0.4943], ["Si", 0.6667, 0.5, 0.4943], ["Si", 0.8333, 0.8333, 0.4943], ["Si", 0.6667, 1.0, 0.4943], ["Si", 0.8333, 0.3333, 0.4943], ["Si", 0.0, 0.6667, 0.4943], ["Si", 0.0, 0.1667, 0.4943], ["C", 0.1667, 0.6667, 0.4803], ["C", 0.3333, 0.0, 0.4803], ["C", 0.1667, 0.1667, 0.4803], ["C", 0.3333, 0.5, 0.4803], ["C", 0.5, 0.8333, 0.4803], ["C", 0.5, 0.3333, 0.4803], ["C", 0.6667, 0.6667, 0.4803], ["C", 0.8333, 0.0, 0.4803], ["C", 0.6667, 0.1667, 0.4803], ["C", 0.8333, 0.5, 0.4803], ["C", 0.0, 0.8333, 0.4803], ["C", 0.0, 0.3333, 0.4803], ["Si", 0.1667, 0.6667, 0.4386], ["Si", 0.3333, 0.0, 0.4386], ["Si", 0.1667, 0.1667, 0.4386], ["Si", 0.3333, 0.5, 0.4386], ["Si", 0.5, 0.8333, 0.4386], ["Si", 0.5, 0.3333, 0.4386], ["Si", 0.6667, 0.6667, 0.4386], ["Si", 0.8333, 0.0, 0.4386], ["Si", 0.6667, 0.1667, 0.4386], ["Si", 0.8333, 0.5, 0.4386], ["Si", 0.0, 0.8333, 0.4386], ["Si", 0.0, 0.3333, 0.4386], ["C", 1.0, 0.5, 0.4248], ["C", 0.1667, 0.8333, 0.4248], ["C", 0.0, 0.0, 0.4248], ["C", 0.1667, 0.3333, 0.4248], ["C", 0.3333, 0.6667, 0.4248], ["C", 0.3333, 0.1667, 0.4248], ["C", 0.5, 0.5, 0.4248], ["C", 0.6667, 0.8333, 0.4248], ["C", 0.5, 1.0, 0.4248], ["C", 0.6667, 0.3333, 0.4248], ["C", 0.8333, 0.6667, 0.4248], ["C", 0.8333, 0.1667, 0.4248], ["Si", 1.0, 0.5, 0.383], ["Si", 0.1667, 0.8333, 0.383], ["Si", 0.0, 0.0, 0.383], ["Si", 0.1667, 0.3333, 0.383], ["Si", 0.3333, 0.6667, 0.383], ["Si", 0.3333, 0.1667, 0.383], ["Si", 0.5, 0.5, 0.383], ["Si", 0.6667, 0.8333, 0.383], ["Si", 0.5, 1.0, 0.383], ["Si", 0.6667, 0.3333, 0.383], ["Si", 0.8333, 0.6667, 0.383], ["Si", 0.8333, 0.1667, 0.383], ["C", 0.1667, 0.6667, 0.3691], ["C", 0.3333, 0.0, 0.3691], ["C", 0.1667, 0.1667, 0.3691], ["C", 0.3333, 0.5, 0.3691], ["C", 0.5, 0.8333, 0.3691], ["C", 0.5, 0.3333, 0.3691], ["C", 0.6667, 0.6667, 0.3691], ["C", 0.8333, 0.0, 0.3691], ["C", 0.6667, 0.1667, 0.3691], ["C", 0.8333, 0.5, 0.3691], ["C", 0.0, 0.8333, 0.3691], ["C", 0.0, 0.3333, 0.3691], ["H", 0.1667, 0.6667, 0.3454], ["H", 0.3333, 0.0, 0.3454], ["H", 0.1667, 0.1667, 0.3454], ["H", 0.3333, 0.5, 0.3454], ["H", 0.5, 0.8333, 0.3454], ["H", 0.5, 0.3333, 0.3454], ["H", 0.6667, 0.6667, 0.3454], ["H", 0.8333, 0.0, 0.3454], ["H", 0.6667, 0.1667, 0.3454], ["H", 0.8333, 0.5, 0.3454], ["H", 0.0, 0.8333, 0.3454], ["H", 0.0, 0.3333, 0.3454], ["Si", 0.0015, 0.4999, 0.9992], ["Si", 0.1703, 0.8342, 0.9995], ["Si", 0.9975, 0.9959, 0.9984], ["Si", 0.1683, 0.3314, 0.0017], ["Si", 0.3355, 0.6659, 0.9994], ["Si", 0.3337, 0.168, 0.0024], ["Si", 0.4961, 0.4952, 0.0015], ["Si", 0.6649, 0.8261, 0.9983], ["Si", 0.5087, 0.0056, 0.9992], ["Si", 0.6677, 0.3356, 0.0006], ["Si", 0.8337, 0.6622, 0.999], ["Si", 0.8304, 0.1619, 0.0001], ["C", 0.1686, 0.6673, 0.0131], ["C", 0.3381, 0.0015, 0.0126], ["C", 0.1636, 0.1622, 0.0144], ["C", 0.3327, 0.4989, 0.0149], ["C", 0.503, 0.8356, 0.0127], ["C", 0.5002, 0.3324, 0.0152], ["C", 0.6658, 0.6618, 0.0131], ["C", 0.8314, 0.9959, 0.013], ["C", 0.6693, 0.1687, 0.0142], ["C", 0.8356, 0.5001, 0.0143], ["C", 0.0012, 0.8314, 0.0127], ["C", 0.9996, 0.3301, 0.0125], ["Si", 0.1666, 0.6668, 0.0551], ["Si", 0.3346, 0.0001, 0.0554], ["Si", 0.1653, 0.1653, 0.0559], ["Si", 0.3332, 0.5, 0.056], ["Si", 0.501, 0.8343, 0.0549], ["Si", 0.5004, 0.3336, 0.0563], ["Si", 0.6664, 0.6655, 0.0553], ["Si", 0.8327, 0.9989, 0.055], ["Si", 0.6671, 0.1667, 0.0557], ["Si", 0.8339, 0.5006, 0.0555], ["Si", 1.0, 0.8325, 0.055], ["Si", 0.9996, 0.3325, 0.0552], ["C", 0.1667, 0.5, 0.0694], ["C", 0.3333, 0.8333, 0.0694], ["C", 0.1667, 1.0, 0.0694], ["C", 0.3333, 0.3333, 0.0694], ["C", 0.5, 0.6667, 0.0694], ["C", 0.5, 0.1667, 0.0694], ["C", 0.6667, 0.5, 0.0694], ["C", 0.8333, 0.8333, 0.0694], ["C", 0.6667, 1.0, 0.0694], ["C", 0.8333, 0.3333, 0.0694], ["C", 0.0, 0.6667, 0.0694], ["C", 0.0, 0.1667, 0.0694], ["Si", 0.1667, 0.5, 0.1113], ["Si", 0.3333, 0.8333, 0.1113], ["Si", 0.1667, 1.0, 0.1113], ["Si", 0.3333, 0.3333, 0.1113], ["Si", 0.5, 0.6667, 0.1113], ["Si", 0.5, 0.1667, 0.1113], ["Si", 0.6667, 0.5, 0.1113], ["Si", 0.8333, 0.8333, 0.1113], ["Si", 0.6667, 1.0, 0.1113], ["Si", 0.8333, 0.3333, 0.1113], ["Si", 0.0, 0.6667, 0.1113], ["Si", 0.0, 0.1667, 0.1113], ["C", 0.1667, 0.6667, 0.1252], ["C", 0.3333, 0.0, 0.1252], ["C", 0.1667, 0.1667, 0.1252], ["C", 0.3333, 0.5, 0.1252], ["C", 0.5, 0.8333, 0.1252], ["C", 0.5, 0.3333, 0.1252], ["C", 0.6667, 0.6667, 0.1252], ["C", 0.8333, 0.0, 0.1252], ["C", 0.6667, 0.1667, 0.1252], ["C", 0.8333, 0.5, 0.1252], ["C", 0.0, 0.8333, 0.1252], ["C", 0.0, 0.3333, 0.1252], ["Si", 0.1667, 0.6667, 0.1669], ["Si", 0.3333, 0.0, 0.1669], ["Si", 0.1667, 0.1667, 0.1669], ["Si", 0.3333, 0.5, 0.1669], ["Si", 0.5, 0.8333, 0.1669], ["Si", 0.5, 0.3333, 0.1669], ["Si", 0.6667, 0.6667, 0.1669], ["Si", 0.8333, 0.0, 0.1669], ["Si", 0.6667, 0.1667, 0.1669], ["Si", 0.8333, 0.5, 0.1669], ["Si", 0.0, 0.8333, 0.1669], ["Si", 0.0, 0.3333, 0.1669], ["C", 1.0, 0.5, 0.1807], ["C", 0.1667, 0.8333, 0.1807], ["C", 0.0, 0.0, 0.1807], ["C", 0.1667, 0.3333, 0.1807], ["C", 0.3333, 0.6667, 0.1807], ["C", 0.3333, 0.1667, 0.1807], ["C", 0.5, 0.5, 0.1807], ["C", 0.6667, 0.8333, 0.1807], ["C", 0.5, 1.0, 0.1807], ["C", 0.6667, 0.3333, 0.1807], ["C", 0.8333, 0.6667, 0.1807], ["C", 0.8333, 0.1667, 0.1807], ["Si", 1.0, 0.5, 0.2225], ["Si", 0.1667, 0.8333, 0.2225], ["Si", 0.0, 0.0, 0.2225], ["Si", 0.1667, 0.3333, 0.2225], ["Si", 0.3333, 0.6667, 0.2225], ["Si", 0.3333, 0.1667, 0.2225], ["Si", 0.5, 0.5, 0.2225], ["Si", 0.6667, 0.8333, 0.2225], ["Si", 0.5, 1.0, 0.2225], ["Si", 0.6667, 0.3333, 0.2225], ["Si", 0.8333, 0.6667, 0.2225], ["Si", 0.8333, 0.1667, 0.2225], ["C", 0.1667, 0.6667, 0.2365], ["C", 0.3333, 0.0, 0.2365], ["C", 0.1667, 0.1667, 0.2365], ["C", 0.3333, 0.5, 0.2365], ["C", 0.5, 0.8333, 0.2365], ["C", 0.5, 0.3333, 0.2365], ["C", 0.6667, 0.6667, 0.2365], ["C", 0.8333, 0.0, 0.2365], ["C", 0.6667, 0.1667, 0.2365], ["C", 0.8333, 0.5, 0.2365], ["C", 0.0, 0.8333, 0.2365], ["C", 0.0, 0.3333, 0.2365], ["H", 0.1667, 0.6667, 0.2601], ["H", 0.3333, 0.0, 0.2601], ["H", 0.1667, 0.1667, 0.2601], ["H", 0.3333, 0.5, 0.2601], ["H", 0.5, 0.8333, 0.2601], ["H", 0.5, 0.3333, 0.2601], ["H", 0.6667, 0.6667, 0.2601], ["H", 0.8333, 0.0, 0.2601], ["H", 0.6667, 0.1667, 0.2601], ["H", 0.8333, 0.5, 0.2601], ["H", 0.0, 0.8333, 0.2601], ["H", 0.0, 0.3333, 0.2601], ["O", 0.5362, 0.6599, 0.6834], ["P", 0.5591, 0.0308, 0.7498], ["Lu", 0.837, 0.8244, 0.935], ["O", 0.6662, 0.3428, 0.9653], ["O", 0.5786, 0.1204, 0.7774], ["O", 0.5011, 0.0038, 0.6396], ["O", 0.3421, 0.7304, 0.8239], ["O", 0.1514, 0.0885, 0.6773], ["P", 0.7997, 0.9828, 0.734], ["P", 0.6774, 0.0896, 0.9408], ["O", 0.4924, 0.0665, 0.7237], ["O", 0.055, 0.7742, 0.917], ["O", 0.6727, 0.3267, 0.6424], ["O", 0.3532, 0.9103, 0.8583], ["P", 0.9622, 0.013, 0.868], ["P", 0.327, 0.3246, 0.9525], ["O", 0.9964, 0.0179, 0.8325], ["P", 0.6298, 0.4147, 0.7174], ["O", 0.1728, 0.2239, 0.7994], ["O", 0.4811, 0.8561, 0.685], ["O", 0.2786, 0.9549, 0.6891], ["Lu", 0.7406, 0.6598, 0.7604], ["O", 0.9612, 0.8096, 0.7527], ["O", 0.1204, 0.97, 0.7926], ["Lu", 0.9943, 0.6939, 0.8722], ["O", 0.7733, 0.5653, 0.8047], ["O", 0.5392, 0.0341, 0.9615], ["O", 0.309, 0.8086, 0.9202], ["O", 0.9637, 0.3604, 0.6941], ["O", 0.9107, 0.8602, 0.8796], ["Lu", 0.2602, 0.8738, 0.813], ["O", 0.0761, 0.3666, 0.8669], ["P", 0.1427, 0.9408, 0.6736], ["O", 0.3237, 0.315, 0.92], ["O", 0.6451, 0.4213, 0.7516], ["O", 0.4724, 0.3492, 0.7075], ["O", 0.0672, 0.7606, 0.8309], ["Lu", 0.4563, 0.7249, 0.9249], ["O", 0.1553, 0.8859, 0.6419], ["O", 0.2132, 0.8576, 0.7596], ["O", 0.1918, 0.3266, 0.9648], ["O", 0.6541, 0.6112, 0.8503], ["Lu", 0.9816, 0.1665, 0.6689], ["Lu", 0.8332, 0.4735, 0.9372], ["O", 0.348, 0.6622, 0.9647], ["Lu", 0.3419, 0.3442, 0.6693], ["O", 0.3654, 0.6771, 0.6432], ["Lu", 0.7879, 0.7762, 0.6737], ["P", 0.4987, 0.7537, 0.6643], ["O", 0.4703, 0.8692, 0.7552], ["O", 0.7189, 0.2199, 0.9196], ["O", 0.2432, 0.5206, 0.9095], ["O", 0.833, 0.1704, 0.6412], ["P", 0.6305, 0.5415, 0.8834], ["O", 0.4917, 0.4883, 0.6404], ["Lu", 0.5094, 0.1355, 0.6723], ["Lu", 0.1437, 0.2427, 0.7526], ["O", 0.4644, 0.4645, 0.9642], ["P", 0.6274, 0.5457, 0.8177], ["O", 0.8358, 0.9893, 0.7009], ["Lu", 0.8509, 0.4792, 0.6682], ["Lu", 0.6791, 0.3213, 0.8013], ["O", 0.7774, 0.553, 0.8915], ["P", 0.2122, 0.8655, 0.9292], ["O", 0.8218, 0.6463, 0.6426], ["O", 0.0658, 0.3929, 0.7469], ["O", 0.3321, 0.1928, 0.9659], ["O", 0.6547, 0.9641, 0.9216], ["O", 0.9377, 0.966, 0.6421], ["O", 0.7557, 0.2873, 0.8388], ["O", 0.1891, 0.5922, 0.7093], ["O", 0.0053, 0.8195, 0.688], ["O", 0.5263, 0.382, 0.8181], ["O", 0.3713, 0.1861, 0.643], ["P", 0.1456, 0.091, 0.8161], ["O", 0.4592, 0.7489, 0.875], ["O", 0.6398, 0.8302, 0.6431], ["O", 0.1808, 0.3432, 0.7059], ["O", 0.7081, 0.8271, 0.7432], ["O", 0.8472, 0.0546, 0.8696], ["O", 0.1804, 0.0645, 0.7413], ["O", 0.6917, 0.3292, 0.7022], ["O", 0.9806, 0.4809, 0.8978], ["P", 0.1155, 0.9243, 0.7581], ["O", 0.5891, 0.6323, 0.7969], ["O", 0.6644, 0.8048, 0.9625], ["O", 0.1862, 0.6448, 0.8689], ["O", 0.5187, 0.3848, 0.8799], ["O", 0.1906, 0.8582, 0.9633], ["O", 0.9963, 0.4973, 0.9638], ["O", 0.1045, 0.1206, 0.8817], ["O", 0.7171, 0.0702, 0.7387], ["O", 0.1632, 0.3226, 0.6423], ["O", 0.266, 0.0991, 0.8352], ["Lu", 0.8397, 0.2493, 0.8753], ["O", 0.8312, 0.657, 0.9622], ["P", 0.3533, 0.7659, 0.8567], ["P", 0.1303, 0.4957, 0.8875], ["P", 0.0976, 0.4294, 0.7139], ["O", 0.9344, 0.0695, 0.7526], ["O", 0.6091, 0.6376, 0.9051], ["O", 0.7296, 0.5787, 0.7084], ["O", 0.9846, 0.9831, 0.9626], ["Lu", 0.3228, 0.1768, 0.8858], ["Lu", 0.3193, 0.8185, 0.7184], ["O", 0.0127, 0.5107, 0.641], ["O", 0.809, 0.1459, 0.9628], ["O", 0.2746, 0.0198, 0.9176]]}, "definitions": "The barrier for holes is the channel's valence edge less the insulator's, and that for electrons is the insulator's conduction edge less the channel's. By our own rule, the glass's valence edge passes over one filled level for every 20 anions, which in oxides usually puts it 0.2 to 0.7 eV under the highest, and with nitrogen can put it further. Its conduction edge passes over up to as many empty levels that are spread over fewer than ten atoms.", "run_times": ["r²SCAN and HSE06 on the channel's crystal (8 atoms): 8 s on 16 vCPUs (Intel Xeon).", "melt, quench and vibrations of the glass with PET-MAD, 6 runs (108 atoms): 1,271 to 2,222 s each on 4 vCPUs (AMD EPYC, Intel Xeon).", "r²SCAN relaxation of the glass in the DFT code, 6 runs (108 atoms): 441 to 1,152 s each on 16 vCPUs (AMD EPYC, Intel Xeon).", "levels of the glass in the DFT code, once with HSE06 and twice with dielectric-dependent PBE0, 6 runs (108 atoms): 359 to 1,493 s each on 16 vCPUs (AMD EPYC, Intel Xeon).", "melt and quench of the insulator on the channel with PET-MAD, 10 runs (276 atoms): 870 to 1,468 s each on 16 vCPUs (AMD EPYC, Intel Xeon).", "r²SCAN relaxation of the stack in the DFT code, 10 runs (372 atoms): 247 to 633 s each on 16 vCPUs (AMD EPYC, Intel Xeon)."]}